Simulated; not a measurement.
{"formula": "ErPdSb", "space_group": "F-43m", "property": "relaxed structure and ground state", "method": {"name": "r²SCAN+rVV10", "program": "our DFT code", "spin_orbit_shift_from": {"band gap": "r²SCAN+SOC in VASP"}, "in_general": "The crystal is relaxed with density functional theory in our DFT code, a plane-wave PAW code, using r²SCAN+rVV10, with spin. That is r²SCAN, a meta-GGA functional, with the nonlocal rVV10 term for dispersion forces. DFT starts from a learned potential's guess (PET-MAD or PET-OMat) where that lies near the starting structure, and from the starting structure too where the guess goes far. A few collinear magnetic orders are tried wherever a moment survives, and the relaxation keeps the starting symmetry unless such an order lowers it. All this is at 0 K, for perfectly ordered crystals, without zero-point energy, spin–orbit coupling or a Hubbard U.", "caveats": ["Holding 4f in the core leaves false steps in formation energy. Beyond La's own error against measurement, our sesquioxides in plain r²SCAN are bound too weakly by 0.4 eV for each Pr, 0.25 for Nd and 0.1 for Sm, and too strongly by up to 0.1 for Tb to Er and 0.2 for Tm.", "The steps are smaller in alloys. The energy above competing phases mostly cancels these steps. A frozen 4f shell overstates the lanthanides' contraction. In our r²SCAN tests against measured cells, insulators' volumes were typically 2% too large with Pr or Nd and 1 to 2% too small with Dy to Tm, against 0.5% too large with Y, La or Lu.", "Our PAW files hold the 4f electrons of Er in the core, as those of a trivalent ion, so its 4f moments and levels are left out unless a method treats that shell by name."]}, "notes": ["Er is calculated as trivalent, with its 4f electrons held in the core, so their moment and levels are left out. Its PAW file is pslibrary's, regenerated by Quantum ESPRESSO 7.5's atomic code with an added f projector that was set by agreement with VASP.", "Holding 4f in the core leaves false steps in formation energy. Beyond La's own error against measurement, our sesquioxides in plain r²SCAN are bound too weakly by 0.4 eV for each Pr, 0.25 for Nd and 0.1 for Sm, and too strongly by up to 0.1 for Tb to Er and 0.2 for Tm. Gd's and Lu's, with 4f in the valence, are 0.15 and 0.2 too weak on that scale. The steps are smaller in alloys. The energy above competing phases mostly cancels these steps. A frozen 4f shell overstates the lanthanides' contraction. In our r²SCAN tests against measured cells, insulators' volumes were typically 2% too large with Pr or Nd and 1 to 2% too small with Dy to Tm, against 0.5% too large with Y, La or Lu."], "values": {"volume_Å3_per_atom": 22.78, "density_g_per_cm3": 9.61, "band_gap_eV": 0.26, "least_direct_gap_eV": 1.11, "band_gap_with_spin_orbit_eV": 0.2, "magnetic_order_without_4f_moments": "none"}, "structure": {"cell": {"a": 6.49}, "sites": [["Er", "4a", 0, 0, 0], ["Pd", "4c", 0.25, 0.25, 0.25], ["Sb", "4b", 0.5, 0.5, 0.5]], "relaxed_in": "r²SCAN+rVV10", "starting_structure": "a calculated one from the Materials Project", "before_relaxation": {"space_group": "F-43m", "cell": {"a": 6.524}, "sites": [["Er", "4a", 0, 0, 0], ["Pd", "4c", 0.25, 0.25, 0.25], ["Sb", "4b", 0.5, 0.5, 0.5]]}}, "notes_on_the_results": {"notes": ["Relaxed ErPdSb: space group F-43m, 3 atoms in the primitive cell, 22.78 Å³ per atom, 9.61 g/cm³", "Neighbours: Er has 4 Pd at 2.81 Å and 6 Sb at 3.24 Å. Pd has 4 Sb at 2.81 Å and 4 Er at 2.81 Å. Sb has 4 Pd at 2.81 Å and 6 Er at 3.24 Å.", "Formation energy: −1.254 eV per atom, from hcp Er (space group P6_3/mmc), fcc Pd (space group Fm-3m, ferromagnetic in r²SCAN+rVV10, unlike the real metal; the moments lower it by about 10 meV per atom) and rhombohedral Sb (space group R-3m).", "Magnetism: no moments survive from a start with parallel spins. Er's 4f moment is left out, since its 4f electrons are held in the core.", "Band gap (r²SCAN+rVV10): 0.26 eV, indirect, from Γ to X. The least direct gap is 1.11 eV, at a point near k = (0.1, 0.04, 0). Here k is in the reciprocal axes of the conventional cell.", "Band gap in VASP's r²SCAN, with spin–orbit coupling: 0.22 eV, against 0.28 eV without it. The same change would take the gap in our DFT code's r²SCAN+rVV10 to 0.20 eV, and its least direct gap to 1.02.", "In VASP's r²SCAN the coupling raises the formation energy by 0.007 eV per atom, which would take the value in our DFT code's r²SCAN+rVV10 to −1.247."]}, "run_times": {"this_calculation": ["Our DFT code, r²SCAN+rVV10 single point, 4 runs (3 atoms): from 5 s (6×6×6 k-mesh, light settings) to 8 s (5×5×5 k-mesh, spin-polarised) on 4 vCPUs (Intel Xeon), summing to 26 s.", "Our DFT code, r²SCAN+rVV10 relaxation (3 atoms, 7×7×7 k-mesh, 4 steps): 9 s on 4 vCPUs (Intel Xeon).", "Our DFT code, r²SCAN+rVV10 single point with band energies, 6 runs (3 atoms, 7×7×7 k-mesh): from 6 s (bands at 15 k-points) to 9 s (bands at 72 k-points) on 4 vCPUs (Intel Xeon), summing to 43 s."]}}